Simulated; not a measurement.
{"formula": "Ca2SiS4", "space_group": "Pnma", "property": "point defect", "of": {"defect": "Si on S's site", "site": ["S", "8d", 0.167, 0.5438, 0.2688]}, "method": {"name": "r²SCAN supercell at one k-point, searched from several starting structures in PBEsol, corrected for its size, and set against HSE06's band edges", "program": "VASP 6.6.1, with our DFT code for the band edges and the permittivity, and pydefect 0.10.1 for the correction"}, "notes": ["The remaining notes are on the crystal's structure and ground state.", "The gap in r²SCAN is typically 20 to 30% too narrow, by our tests."], "caution": "Some of these results are doubtful; see the notes after them.", "values": {"host_band_gap_eV": 4.25, "stable_charges": [4, 2, 1, 0, -1, -2], "further_charges_may_be_stable": true, "transition_levels": [{"charges": "+4/+2", "above_valence_band_eV": 0.88, "below_conduction_band_eV": 3.38}, {"charges": "+2/+1", "above_valence_band_eV": 1.36, "below_conduction_band_eV": 2.89}, {"charges": "+1/0", "above_valence_band_eV": 1.83, "below_conduction_band_eV": 2.43}, {"charges": "0/-1", "above_valence_band_eV": 2.94, "below_conduction_band_eV": 1.31}, {"charges": "-1/-2", "above_valence_band_eV": 3.68, "below_conduction_band_eV": 0.57}], "formation_energy_with_fermi_level_at_valence_band_top_eV": {"+4": -1.32, "+3": -0.22, "+2": 0.43, "+1": 1.79, "0": 3.62, "-1": 6.56, "-2": 10.24}, "formation_energy_with_fermi_level_in_mid_gap_eV": 3.62, "growth_for_these_energies": {"favours_the_defect": "most", "chemical_potentials_from_elements_at_0_K_eV": {"Si": 0.0, "S": -1.28}, "in_equilibrium_with": ["elemental Si", "solid CaS from the Materials Project"]}, "opposite_growth": {"chemical_potentials_from_elements_at_0_K_eV": {"Si": -2.56, "S": 0.0}, "in_equilibrium_with": ["elemental S", "solid CaS from the Materials Project"], "adds_to_formation_energy_eV": 3.84}, "unpaired_electrons": {"+4": 0, "+2": 0, "+1": 1, "0": 2, "-1": 1, "-2": 0}, "capture_of_a_carrier": {"charge_before": 1, "captures": "electron", "zero_phonon_line_eV": 2.43, "relaxation_energy_eV": 2.06, "mean_phonon_energy_meV": 18, "huang_rhys_factor": 114.8, "classical_barrier_to_nonradiative_capture_eV": 0.02, "emission_peak_if_radiative_eV": null, "emission_width_at_300_K_eV": null}}, "structure": {"cell": {"a": 13.585, "b": 8.19, "c": 6.218}, "sites": [["Ca", "4a", 0, 0, 0], ["Ca", "4c", 0.227, 0.25, 0.4828], ["Si", "4c", 0.4067, 0.25, 0.9055], ["S", "4c", 0.0532, 0.25, 0.7223], ["S", "4c", 0.4074, 0.25, 0.2455], ["S", "8d", 0.167, 0.5438, 0.2688]], "relaxed_in": "r²SCAN", "starting_structure": "a calculated one from the Materials Project"}, "ground_state": {"method": "r²SCAN", "program": "our DFT code", "energy_above_hull_meV_per_atom": 0, "magnetic_order": "none"}, "notes_on_the_results": {"notes": ["Charges from +4 to −2 were calculated, in a supercell of 56 atoms whose images lie 10.3 Å apart. There, at one mean-value k-point, away from Γ, VASP relaxed 28 defect structures with PBEsol, and then, with r²SCAN, the best at each charge that the defect held. A relaxation stops, often at its first step in the second functional, once it is predicted to gain under 4 meV more in the first or 8 meV in the second, and that gain is counted. One that runs out of steps may have up to 50 meV left. The size correction (after Kumagai and Oba) uses a static permittivity of 7.5 to 8.0 by axis. Of three sites it is on the one that is lowest at a charge of −2, by 0.18 and 0.32 eV in PBEsol. Its other charges were started only there, and on another site its levels may differ.", "Aligned by the mean electrostatic potential, HSE06's valence-band top lies 0.44 eV below r²SCAN's, and its conduction-band bottom 0.26 eV above r²SCAN's, whose gap is 3.55 eV with the supercell's settings. Unless it is said below, a deep level stays put while those edges move, so its depth changes by that edge's shift.", "The level (+4/+2) takes more than one electron at once (negative U), and there the charge +3 lies 0.23 eV higher.", "At a charge of −2, it has 1 Si at 2.21 Å and 3 Ca at 2.79 to 2.87 Å, where S had 1 Si at 2.14 Å and 3 Ca at 2.84 to 2.87 Å, and lies 0.3 Å off the site. At a charge of −1, with one unpaired electron and 63% of the atoms' spin on one Si, it has 1 Si at 2.27 Å and 3 Ca at 2.86 to 2.94 Å, where S had 1 Si at 2.14 Å and 3 Ca at 2.84 to 2.87 Å. At a charge of 0, with two unpaired electrons and 64% of the atoms' spin on one Si, it has 1 Si at 2.32 Å and 3 Ca at 2.94 to 3.07 Å, where S had 1 Si at 2.14 Å and 3 Ca at 2.84 to 2.87 Å. At a charge of +1, with one unpaired electron and 64% of the atoms' spin on one Si, it has 1 Si at 2.29 Å, 1 S at 2.31 Å and 2 Ca at 2.99 to 3.26 Å, where S had 1 Si at 2.14 Å and 3 Ca at 2.84 to 2.87 Å (of which 1 Ca is now 3.50 Å away), and lies 0.7 Å off the site, and one S atom has moved 0.7 Å towards the defect's site. At a charge of +2, it has 2 S at 2.28 to 2.40 Å, 1 Si at 2.34 Å and 1 Ca at 2.94 Å, where S had 1 Si at 2.14 Å and 3 Ca at 2.84 to 2.87 Å (of which 2 Ca are now 3.91 to 4.30 Å away), and lies 1.5 Å off the site.", "At a charge of +1 the defect can capture an electron from the conduction-band bottom, which frees 2.43 eV. The atoms then move, by 7.4 amu^½ Å in mass-weighted distance, and give 2.06 eV to phonons, so the emission peaks at 0.37 eV. Of that relaxation, 0.18 eV is the correction for the cell's size, mostly for the ions' polarisation beyond it. The motion and its forces are only those within the cell. By the forces that set off that motion, the phonons' mean energy is 18 meV, and so the Huang–Rhys factor is 115. That makes the band 0.45 eV wide at half its height in the cold, and 0.78 eV at 300 K. The two states' parabolas cross 0.02 eV up, which is the classical barrier to capture without light. Any error in HSE06's gap passes into these energies. Stiff modes rule the phonons' mean energy, so the Huang–Rhys factor is a lower bound. By these energies so much of what the capture frees goes to phonons that it would hardly give light, so its peak and width are only for information. In our tests in GaN, this method's emission peaks were 0.15 to 0.9 eV too low.", "With the Fermi level less than 0.33 eV above the valence-band top its energy is below zero, so it would form until it had pushed the Fermi level back.", "The size correction reaches 2.9 eV, so the energy at a charge of +4 and +3 is less sure. Its structure at a charge of +4 isn't described here, and may differ by bonds that are broken or made. No charge more positive than +4 was calculated, though it may reach one, so a level may be missing, and the formation energy too high. Each charge's spin was chosen at a k-point that splits degenerate levels, and in PBEsol unless another came close there, so a higher one may be the true one. Only the nearest neighbours are listed, so longer bonds may be left out. HSE06 often makes so wide a gap too narrow, by a few tenths of an eV or, in the widest, by over 2 eV, so levels may lie further from one edge or both than is given, and one just inside the true gap may be missed. The edges' error also passes into the formation energies of charged states, and of those with a shallow or localised carrier.", "The remaining notes are on the crystal's structure and ground state.", "Learned potentials relaxed some other structures of this formula and put them higher, and DFT didn't calculate them, so one may still be lower."], "on_the_method": {"known_error": "This sort of defect wasn't checked systematically, but donors' levels deeper than 0.1 eV were 0.4 eV from measured ones on average, and anion vacancies' 0.6 eV; formation energies were 0.5 eV off for Schottky and Frenkel pairs, nearly all in halides, and a like calculation of neutral oxygen vacancies was 0.8 eV off."}}, "run_times": {"this_property": ["Our DFT code, r²SCAN single point (28 atoms, 18 k-points): 15 s on 4 vCPUs (Intel Xeon 6975P-C).", "Our DFT code, HSE06 single point with band energies (28 atoms, 8 k-points, bands at 1 k-point): 2.2 min on 16 vCPUs (AMD EPYC).", "Our DFT code, r²SCAN single point with band energies (28 atoms, 32 k-points, bands at 4 k-points): 11 s on 16 vCPUs (AMD EPYC).", "Our DFT code, r²SCAN DFPT Γ-point phonons, permittivity and Born charges with their ground state (28 atoms, 18 k-points, further k-points of its own for the field's response): 91 s on 16 vCPUs (AMD EPYC).", "pydefect, finite-size charge corrections, 29 runs: 1 to 3 s each on 4 vCPUs (AMD EPYC), summing to 59 s.", "Its runs, timed or not, include those on the perfect crystal, and any on an element, but not those behind its hull of competing phases."]}}